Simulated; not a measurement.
{"material": "amorphous Ti₀.₈Ta₀.₂O₂.₁ on InSb", "family": "amorphous insulators on silicon, germanium and other cubic channels", "design": {"channel": "InSb", "host": "Ti", "guest": "Ta", "share": 0.2, "nitrogen": 0}, "what": "one cell of amorphous Ti₀.₈Ta₀.₂O₂.₁", "formula": "Ta6Ti24O63", "method": "Quenched from the melt with the learned potential PET-MAD, which also gave the vibrations, and relaxed with its cell in r²SCAN (our DFT code). The gap with vibrations is from one snapshot, so its difference from the gap at rest is noisy. A gap is at Γ. It passes over one filled level for every 20 anions, and up to as many empty ones that are spread over fewer than ten atoms. Our DFT code is version 0.2.0, and VASP is version 6.6.1, in our patched build r10. PET-MAD gives forces in two ways, as the gradient of its energy and by a quicker direct prediction, which needn't agree with it. This cell was quenched with the gradient, and the glasses in the method's own check against measurements with the direct forces. The optical permittivity is from r²SCAN in VASP.", "check_against_measurements": {"summary": "This method failed its check, against internal photoemission from one group on 12 channels and photoemission from seven groups on silicon. Between channels, a change in the insulator's conduction edge over the channel's valence edge was 0.68 eV off (root mean square), where 0.5 was allowed and predicting no change gives 0.70. A change of insulator was 0.69 eV off for electrons, against 0.64, and 0.87 for holes, against 0.92. Without silica, both were about twice as far off as predicting no change. Against internal photoemission, the conduction edges of insulators other than silica lay 0.5 eV too low on silicon, on average, and 0.5 eV too high on germanium. Barriers for holes were 0.7 eV too high on average, and Al₂O₃'s and HfO₂'s on silicon 0.9 to 2.3 eV too high. Nine of the alloy channels weren't compared, SiGe among them. The channel's gap, which the barrier for electrons subtracts, is unchecked, as are the density, the permittivity and the bonds.", "properties": {}}, "caveats": ["By our own rule, a cell is partly crystallised if its cations' strongest Bragg peak is over half a perfect crystal's. Glassy ones have 0.15 to 0.4 of it, and some lie between.", "The hybrid's gaps of these glasses can miss those of real films by about 2 eV either way. Silica's is 9.9 eV against a measured 8.9 (Afanas'ev and Stesmans, 2000)."], "quench_ps": 14.1, "partly_crystallised": false, "density_g_cm3": 3.98, "optical_permittivity_zz": 4.217, "gap_ev": {"r2scan": 3.365, "hse06": 4.533, "dielectric_dependent_pbe0": 5.176, "dielectric_dependent_pbe0_with_vibrations": 4.969}, "cations": {"Ta": {"anions_around": 5.333, "median_bond_angstrom": 1.928}, "Ti": {"anions_around": 5.125, "median_bond_angstrom": 1.89}}, "largest_force_left_ev_angstrom": 0.046, "structure_from_learned_potential": {"lattice_angstrom": [[11.016, 0.0, 0.0], [0.0, 11.016, 0.0], [0.0, 0.0, 11.016]], "sites_fractional": [["O", 0.2399, 0.2865, 0.1009], ["Ta", 0.9366, 0.8568, 0.8811], ["O", 0.3419, 0.611, 0.4902], ["Ti", 0.2067, 0.255, 0.4359], ["O", 0.5115, 0.1509, 0.0228], ["O", 0.9153, 0.861, 0.0625], ["O", 0.7696, 0.8943, 0.5241], ["Ti", 0.8072, 0.2882, 0.0719], ["Ti", 0.3044, 0.6298, 0.6593], ["Ti", 0.4889, 0.1142, 0.3974], ["O", 0.1185, 0.1367, 0.3208], ["O", 0.755, 0.1039, 0.0876], ["O", 0.4199, 0.9067, 0.8719], ["Ta", 0.3327, 0.5411, 0.3285], ["O", 0.2491, 0.6797, 0.8325], ["O", 0.8528, 0.1359, 0.4481], ["O", 0.0492, 0.1903, 0.7624], ["Ti", 0.9076, 0.128, 0.8016], ["O", 0.3346, 0.2588, 0.8732], ["Ti", 0.2114, 0.2274, 0.7437], ["O", 0.5804, 0.3585, 0.8555], ["O", 0.6021, 0.9055, 0.0296], ["O", 0.5702, 0.7705, 0.4824], ["O", 0.5807, 0.2734, 0.4029], ["O", 0.9927, 0.6947, 0.8583], ["Ti", 0.6629, 0.2446, 0.7834], ["O", 0.5548, 0.0481, 0.2659], ["O", 0.6176, 0.0959, 0.5263], ["Ti", 0.9238, 0.7815, 0.2144], ["O", 0.7962, 0.2385, 0.8908], ["Ti", 0.0306, 0.4965, 0.1334], ["Ti", 0.5144, 0.5159, 0.8537], ["Ti", 0.9203, 0.0464, 0.1164], ["O", 0.7981, 0.1379, 0.6711], ["O", 0.9444, 0.9671, 0.2619], ["O", 0.7968, 0.7602, 0.3137], ["O", 0.5931, 0.8821, 0.7137], ["Ti", 0.239, 0.7836, 0.2357], ["O", 0.9444, 0.6303, 0.151], ["Ta", 0.4032, 0.0977, 0.8845], ["O", 0.2078, 0.594, 0.2253], ["O", 0.0472, 0.2876, 0.4786], ["Ta", 0.2665, 0.8274, 0.9122], ["O", 0.4224, 0.5302, 0.7219], ["O", 0.2531, 0.4042, 0.3871], ["Ti", 0.265, 0.3893, 0.9719], ["O", 0.5281, 0.6808, 0.9118], ["O", 0.2622, 0.2466, 0.5909], ["O", 0.3997, 0.4778, 0.9743], ["Ti", 0.9455, 0.2813, 0.3506], ["O", 0.7683, 0.8073, 0.8686], ["O", 0.0714, 0.0987, 0.0777], ["O", 0.449, 0.9617, 0.4799], ["O", 0.2724, 0.7769, 0.0694], ["Ti", 0.2147, 0.12, 0.1452], ["O", 0.0737, 0.7866, 0.2868], ["Ti", 0.6038, 0.9231, 0.5589], ["O", 0.3435, 0.1707, 0.3574], ["O", 0.794, 0.6173, 0.5644], ["O", 0.687, 0.3599, 0.156], ["O", 0.4687, 0.4613, 0.2644], ["Ti", 0.7264, 0.2312, 0.5055], ["O", 0.9259, 0.9563, 0.7305], ["O", 0.029, 0.9709, 0.5021], ["O", 0.3836, 0.7258, 0.3023], ["O", 0.7091, 0.3467, 0.6398], ["Ta", 0.0774, 0.5453, 0.8116], ["O", 0.1766, 0.3931, 0.8117], ["O", 0.6777, 0.5569, 0.7847], ["Ti", 0.0966, 0.9671, 0.3499], ["O", 0.6617, 0.5544, 0.365], ["Ti", 0.7822, 0.5034, 0.6821], ["Ti", 0.6017, 0.0517, 0.1076], ["O", 0.2231, 0.9562, 0.2208], ["O", 0.5515, 0.1219, 0.7892], ["Ti", 0.8823, 0.0057, 0.5625], ["O", 0.9034, 0.2114, 0.1921], ["O", 0.2791, 0.0744, 0.7649], ["O", 0.9094, 0.0323, 0.9366], ["O", 0.9316, 0.4767, 0.7596], ["O", 0.3459, 0.7854, 0.635], ["Ti", 0.7135, 0.6901, 0.4379], ["O", 0.2335, 0.8594, 0.4185], ["O", 0.0195, 0.4071, 0.2702], ["O", 0.794, 0.3482, 0.3951], ["Ti", 0.3753, 0.8036, 0.4694], ["Ti", 0.6252, 0.4065, 0.3034], ["Ta", 0.5979, 0.8264, 0.8783], ["O", 0.1325, 0.5108, 0.991], ["O", 0.3008, 0.0472, 0.02], ["O", 0.1421, 0.5818, 0.6583], ["O", 0.9167, 0.4044, 0.0472], ["O", 0.1161, 0.8955, 0.8896]]}, "structure_after_r2scan": {"lattice_angstrom": [[11.11, 0.122, 0.167], [0.122, 10.939, 0.101], [0.167, 0.101, 11.136]], "sites_fractional": [["O", 0.2404, 0.2792, 0.0933], ["Ta", 0.9372, 0.8515, 0.8854], ["O", 0.3373, 0.6139, 0.5014], ["Ti", 0.1999, 0.2584, 0.4353], ["O", 0.4923, 0.133, 0.0251], ["O", 0.9144, 0.8598, 0.0655], ["O", 0.7739, 0.8899, 0.5308], ["Ti", 0.7951, 0.2874, 0.0673], ["Ti", 0.3064, 0.6458, 0.6774], ["Ti", 0.4916, 0.1148, 0.4064], ["O", 0.1078, 0.1481, 0.3143], ["O", 0.7412, 0.1067, 0.085], ["O", 0.4345, 0.9123, 0.8796], ["Ta", 0.337, 0.5455, 0.3452], ["O", 0.2794, 0.7098, 0.837], ["O", 0.8526, 0.1273, 0.4432], ["O", 0.0538, 0.1742, 0.7669], ["Ti", 0.9084, 0.1196, 0.7975], ["O", 0.3385, 0.2588, 0.8636], ["Ti", 0.2113, 0.221, 0.7441], ["O", 0.588, 0.363, 0.8636], ["O", 0.6068, 0.8967, 0.0385], ["O", 0.576, 0.7668, 0.4862], ["O", 0.5834, 0.2709, 0.408], ["O", 0.9906, 0.6839, 0.8704], ["Ti", 0.6705, 0.2533, 0.7824], ["O", 0.5501, 0.0495, 0.2694], ["O", 0.6217, 0.0902, 0.5293], ["Ti", 0.9314, 0.7851, 0.2172], ["O", 0.7996, 0.2391, 0.8845], ["Ti", 0.011, 0.4876, 0.1207], ["Ti", 0.5132, 0.5193, 0.8551], ["Ti", 0.9101, 0.0462, 0.1103], ["O", 0.808, 0.1385, 0.6653], ["O", 0.9455, 0.974, 0.2564], ["O", 0.8011, 0.7709, 0.3152], ["O", 0.5997, 0.8735, 0.7203], ["Ti", 0.2507, 0.7835, 0.2419], ["O", 0.9468, 0.6313, 0.1604], ["Ta", 0.4148, 0.0993, 0.8722], ["O", 0.222, 0.6102, 0.2405], ["O", 0.0357, 0.2919, 0.4745], ["Ta", 0.2694, 0.8527, 0.9248], ["O", 0.4249, 0.537, 0.7248], ["O", 0.2466, 0.4066, 0.3851], ["Ti", 0.262, 0.3847, 0.9674], ["O", 0.5383, 0.6721, 0.9267], ["O", 0.2431, 0.2606, 0.5931], ["O", 0.3923, 0.4751, 0.9686], ["Ti", 0.9498, 0.2703, 0.3445], ["O", 0.7711, 0.802, 0.8751], ["O", 0.0569, 0.1024, 0.0639], ["O", 0.4565, 0.9605, 0.4855], ["O", 0.2796, 0.7874, 0.0755], ["Ti", 0.2019, 0.1136, 0.122], ["O", 0.0805, 0.7971, 0.2844], ["Ti", 0.6085, 0.916, 0.5659], ["O", 0.3411, 0.1667, 0.3863], ["O", 0.8026, 0.6136, 0.5514], ["O", 0.6769, 0.3604, 0.1547], ["O", 0.473, 0.4619, 0.2836], ["Ti", 0.7284, 0.2264, 0.5029], ["O", 0.9284, 0.948, 0.7311], ["O", 0.0317, 0.9705, 0.4969], ["O", 0.3967, 0.7282, 0.3084], ["O", 0.7071, 0.3472, 0.6358], ["Ta", 0.0611, 0.5314, 0.8158], ["O", 0.1639, 0.3808, 0.8194], ["O", 0.6708, 0.5637, 0.7666], ["Ti", 0.0964, 0.972, 0.3427], ["O", 0.6713, 0.5558, 0.3564], ["Ti", 0.7789, 0.5035, 0.6712], ["Ti", 0.5939, 0.0442, 0.1113], ["O", 0.2243, 0.9708, 0.2162], ["O", 0.5636, 0.1272, 0.7862], ["Ti", 0.8851, 0.0001, 0.5634], ["O", 0.8909, 0.2127, 0.1805], ["O", 0.2965, 0.0718, 0.7529], ["O", 0.8926, 0.0262, 0.9339], ["O", 0.9231, 0.4709, 0.7514], ["O", 0.3486, 0.7974, 0.6304], ["Ti", 0.7178, 0.6886, 0.432], ["O", 0.2418, 0.8662, 0.4084], ["O", 0.0195, 0.3949, 0.2538], ["O", 0.7932, 0.3411, 0.3883], ["Ti", 0.3814, 0.8077, 0.4683], ["Ti", 0.6304, 0.4052, 0.3071], ["Ta", 0.6023, 0.8199, 0.8874], ["O", 0.1268, 0.5061, 0.9916], ["O", 0.2802, 0.0384, 0.9924], ["O", 0.1459, 0.592, 0.6838], ["O", 0.8985, 0.4121, 0.0343], ["O", 0.1082, 0.8921, 0.8965]]}, "run_times": ["r²SCAN and HSE06 on the channel's crystal in our DFT code (8 atoms): 59 s on 16 vCPUs (AMD EPYC).", "melt and quench of the insulator on the channel with PET-MAD, 10 runs (286 atoms): 699 to 1,769 s each on 16 vCPUs (AMD EPYC, Intel Xeon).", "r²SCAN relaxation of the stack in our DFT code, 10 runs (286 atoms): 529 to 2,100 s each on 16 vCPUs (AMD EPYC, Intel Xeon).", "melt, quench and vibrations of the glass with PET-MAD, on its energy's gradient, 6 runs (93 atoms): 1,934 to 2,154 s each on 4 vCPUs (Intel Xeon).", "r²SCAN relaxation of the glass in our DFT code, 6 runs (93 atoms): 143 to 444 s each on 16 vCPUs (AMD EPYC, Intel Xeon).", "levels of the glass in our DFT code, once with HSE06 and twice with dielectric-dependent PBE0, 6 runs (93 atoms): 207 to 388 s each on 16 vCPUs (AMD EPYC, Intel Xeon)."]}